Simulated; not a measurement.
{"fragment": "SiHI", "formula": "SiHI", "face": "hexagonal MoSi₂(10-11)", "about": "Part of a network of reactions for the thermal atomic layer deposition of MoSi2 on itself. The slab was cut from the crystal at rev-vdW-DF2's lattice (a = 4.612, c = 6.600 Å), and is 6.8 Å thick, with its lowest 45% of atoms held and Si outermost. In rev-vdW-DF2 it had the lowest surface energy, by only 0.7%, of 24 endings of 6 low-index faces that aren't polar, each in its smallest cell, at chemical potentials midway between those of the film's equilibria with its two neighbouring solids. In rev-vdW-DF2's tests of this slab with Cl, CO and an adatom, a finer k-mesh than the energies' moved an energy of adsorption by up to 0.02 eV (1.5%), a wider cell (where the site was the same) by 0.02 eV (1.3%), and more held layers by 0.03 eV (2.0%), where the percentages are of those energies' mean size. The solid MoSi2 of a cycle's reactions is the usual form, against which this one's static energy is +0.028 eV an atom in rev-vdW-DF2. The film is taken to be this form of the crystal, though it may grow in another, or be amorphous.", "method": "Plane-wave PAW DFT. rev-vdW-DF2 made the structures and vibrations, from starts that learned potentials proposed, and r²SCAN+rVV10, optB88-vdW and RPBE are single points on those structures. optB88-vdW is close kin to rev-vdW-DF2, so their agreement shows little, and RPBE has no dispersion, so it binds large fragments too weakly. A star marks what is adsorbed. Each fragment is alone in its cell on a clean face, where a film that grows is crowded and rough. Energies are electronic, with no zero-point energy unless they say so. The slab is Mo18Si42, with its lowest 27 atoms held, in a cell of 1.07 nm² by 22.5 Å, with a dipole correction. Its k-mesh is 2×2 shifted for structures and 3×3 for energies, which are extrapolated from a Gaussian smearing of 0.2 eV. Each energy had a search for lower electronic states. rev-vdW-DF2's also tested for a magnet, and the other methods have spin only where it found one. Free molecules and solids were relaxed in rev-vdW-DF2 too, in cells and meshes of their own, and each method has one cutoff for them and the slab. Atoms count as bonded within 1.22 times the sum of their covalent radii plus 0.1 Å, and hollows of different stacking aren't told apart. Wavenumbers are with the slab held still, so by the reduced mass the stretch of a bond to one of its atoms is too low, by up to about half where that atom is much the lighter.", "search": "The learned potential PET-MAD relaxed 40 starts, which were made by docking it at random sites. It then tried 16 changes to the lowest. Another learned potential relaxed 96 more starts. DFT relaxed 6 of the proposed structures.", "known_errors": ["Against 9 binding energies of H, O and small molecules on Ru, Rh and Ir, derived from measurements, the mean absolute error was 0.33 eV (29% of the mean size) in rev-vdW-DF2, 0.49 (43%) in r²SCAN+rVV10, 0.33 (29%) in optB88-vdW and 0.29 (25%) in RPBE. In rev-vdW-DF2, all of them were too strong. RPBE's error is mostly that of NH₃ and two alkanes, which it binds too weakly or not at all. In rev-vdW-DF2, 7 differences between them of over 0.2 eV (0.61 on average) were 25% off, and 100% had the right sign. So rev-vdW-DF2 missed our pass mark (0.2 eV and 25%, with differences under 50% off and 85% right in sign). Trends between faces are barely tested. No measured case had a halogen, a precursor or a large ligand, or was on Mo or a compound.", "A random 75 early fragments were searched again, about three times as hard and from another seed. In rev-vdW-DF2 that found a state over 0.1 eV lower (3% of a mean formation energy) in 6 of them, by at most 0.8 eV. The larger ones among them had had about 50 to 65 starts on PET-MAD, where later ones have 112."], "first_starts_that_became_something_else_on_PET-MAD": {"SiH* + I*": 4, "H* + I* + Si*": 1, "SiI* + H*": 1}, "formation_energy_eV": {"reaction": "SiH4(g) + HI(g) → SiHI* + 2 H2(g)", "rev-vdW-DF2": -1.84, "r²SCAN+rVV10": -1.9, "optB88-vdW": -1.79, "RPBE": -1.0, "range": "0.90 eV, 55% of their mean size (0.11 eV without RPBE)", "signs": "agree"}, "in_rev-vdW-DF2": {"bonded": "Si to 1 Mo and 1 Si; I to 1 Si", "bonds_to_the_slab_Å": {"Si1–Si(s)": [2.37], "Si1–Mo(s)": [2.5], "I3–Si(s)": [2.85]}, "own_bonds_Å": {"Si1–H2": 1.5, "Si1–I3": 2.66}, "bader_charge_e": -0.1, "bader_charges_e": {"Si1": 0.89, "H2": -0.63, "I3": -0.37}, "work_function_eV": {"clean": 5.07, "with_it": 4.85}, "d_band_centre_of_the_bonded_atoms_when_clean_eV": -0.1, "largest_move_of_a_slab_atom_Å": 0.79, "wavenumbers_cm-1": "43 53 82 211 264 290 531 653 2103", "poses_and_their_eV_above_it_on_the_structures_mesh": [["Si to 1 Mo and 1 Si; I to 1 Si", 0.0], ["Si to 1 Mo and 3 Si; I to 1 Mo and 1 Si", 0.27], ["Si to 1 Mo and 2 Si", 0.38], ["Si to 2 Si", 0.52]], "structure_Å": "Si1 0.00 0.00 1.07; H2 -0.09 0.64 2.42; I3 0.68 -2.39 2.02; Mo(s) 0.74 0.79 -1.18; Si(s) -2.07 -0.78 0.23; Si(s) -0.06 -3.35 -0.56"}, "doubts": ["Some of these results are doubtful; see the notes after them."], "notes_on_the_results": {"doubts": ["It moves an atom of the slab by 0.79 Å, so it doesn't simply lie on the face as that was cut.", "In DFT 1 of its 6 starts didn't stay whole, and the lowest of those became SiI* + H*, so this minimum may be a high and short-lived one, whose energy is no guide to how strongly the face binds it."]}, "run_times": ["a search for a fragment's poses with the learned potential PET-MAD (63 atoms): 106 s on 16 vCPUs (AMD EPYC).", "relaxations with a learned potential, and not DFT (63 atoms): 13 s on one shared H100.", "rev-vdW-DF2 relaxation of a slab, 7 runs (60 to 63 atoms): 35 to 254 s each on 16 vCPUs (AMD EPYC, Intel Xeon).", "rev-vdW-DF2 single point on a slab, with a search for lower electronic states, 3 runs (60 to 63 atoms): 17 to 202 s each on 16 vCPUs (AMD EPYC).", "r²SCAN+rVV10 single point on a slab, with a search for lower electronic states, 2 runs (60 to 63 atoms): 61 to 91 s each on 16 vCPUs (AMD EPYC).", "optB88-vdW single point on a slab, with a search for lower electronic states, 2 runs (60 to 63 atoms): 21 to 101 s each on 16 vCPUs (AMD EPYC, Intel Xeon).", "RPBE single point on a slab, with a search for lower electronic states, 2 runs (60 to 63 atoms): 34 to 117 s each on 16 vCPUs (Intel Xeon).", "rev-vdW-DF2 force constants of an adsorbate by finite differences in the DFT code (63 atoms): 145 s on 16 vCPUs (AMD EPYC)."]}